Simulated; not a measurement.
{"formula": "C24H31KN4O16", "space_group": "P-1", "property": "electric field gradients and quadrupole couplings", "method": {"name": "r²SCAN+rVV10", "program": "dft", "known_error": "In our tests on 74 crystals, 83 quadrupole couplings of various elements lay typically 10% from the measured ones, and within 25% four times in five, though small ones can be far off."}, "notes": ["The gradients are for atoms at rest. Vzz is the tensor's principal value of largest size. A coupling is the size of eQVzz/h, for the isotope's tabulated quadrupole moment Q (Stone, IAEA, INDC(NDS)-0833, 2021). A site's number counts its element's sites in the structure's order.", "Our tests had no ²H, and no ¹⁴N in a molecule. Where water or a CH₃, NH₃ or NH₄ group turns, a measured coupling is an average, and can be far smaller.", "The remaining notes are on the crystal's structure and ground state.", "The gap in r²SCAN+rVV10 is typically 20 to 30% too narrow, by our tests."], "caution": "Some of these results are doubtful; see the notes after them.", "values": {"sites": {"K": {"Vzz_1e21_V_per_m2": 2.09, "asymmetry": 0.75, "isotope": "39K", "quadrupole_coupling_size_MHz": 3.04, "highest_NQR_line_MHz": 1.66}, "C1": {"Vzz_1e21_V_per_m2": 2.81, "asymmetry": 0.54}, "C2": {"Vzz_1e21_V_per_m2": 3.05, "asymmetry": 0.83}, "C3": {"Vzz_1e21_V_per_m2": 3.78, "asymmetry": 0.11}, "C4": {"Vzz_1e21_V_per_m2": 3.59, "asymmetry": 0.21}, "C5": {"Vzz_1e21_V_per_m2": 3.86, "asymmetry": 0.11}, "C6": {"Vzz_1e21_V_per_m2": 2.11, "asymmetry": 0.42}, "C7": {"Vzz_1e21_V_per_m2": 3.84, "asymmetry": 0.14}, "C8": {"Vzz_1e21_V_per_m2": 2.62, "asymmetry": 0.78}, "C9": {"Vzz_1e21_V_per_m2": 3.58, "asymmetry": 0.25}, "C10": {"Vzz_1e21_V_per_m2": 3.87, "asymmetry": 0.22}, "C11": {"Vzz_1e21_V_per_m2": 3.76, "asymmetry": 0.08}, "C12": {"Vzz_1e21_V_per_m2": 3.81, "asymmetry": 0.17}, "O1": {"Vzz_1e21_V_per_m2": -18.9, "asymmetry": 0.86, "isotope": "17O", "quadrupole_coupling_size_MHz": 11.7, "highest_NQR_line_MHz": 3.16}, "O2": {"Vzz_1e21_V_per_m2": 12.5, "asymmetry": 0.63, "isotope": "17O", "quadrupole_coupling_size_MHz": 7.75, "highest_NQR_line_MHz": 2.18}, "O3": {"Vzz_1e21_V_per_m2": -22.4, "asymmetry": 0.67, "isotope": "17O", "quadrupole_coupling_size_MHz": 13.9, "highest_NQR_line_MHz": 3.88}, "O4": {"Vzz_1e21_V_per_m2": -21.9, "asymmetry": 0.72, "isotope": "17O", "quadrupole_coupling_size_MHz": 13.6, "highest_NQR_line_MHz": 3.76}, "O5": {"Vzz_1e21_V_per_m2": -18.8, "asymmetry": 0.87, "isotope": "17O", "quadrupole_coupling_size_MHz": 11.6, "highest_NQR_line_MHz": 3.14}, "O6": {"Vzz_1e21_V_per_m2": -18.7, "asymmetry": 0.87, "isotope": "17O", "quadrupole_coupling_size_MHz": 11.6, "highest_NQR_line_MHz": 3.14}, "O7": {"Vzz_1e21_V_per_m2": -21.8, "asymmetry": 0.76, "isotope": "17O", "quadrupole_coupling_size_MHz": 13.5, "highest_NQR_line_MHz": 3.71}, "O8": {"Vzz_1e21_V_per_m2": -21.9, "asymmetry": 0.72, "isotope": "17O", "quadrupole_coupling_size_MHz": 13.6, "highest_NQR_line_MHz": 3.76}, "N1": {"Vzz_1e21_V_per_m2": -2.18, "asymmetry": 0.27, "Vzz_axis": "at 61° to its shortest bond (to O)", "isotope": "14N", "quadrupole_coupling_size_MHz": 1.08, "highest_NQR_line_MHz": 0.881}, "N2": {"Vzz_1e21_V_per_m2": -2.24, "asymmetry": 0.33, "Vzz_axis": "at 61° to its shortest bond (to O)", "isotope": "14N", "quadrupole_coupling_size_MHz": 1.11, "highest_NQR_line_MHz": 0.922}, "H1": {"Vzz_1e21_V_per_m2": -0.32, "asymmetry": 0.69, "isotope": "2H", "quadrupole_coupling_size_MHz": 0.022, "highest_NQR_line_MHz": 0.021}, "H2": {"Vzz_1e21_V_per_m2": 2.6, "asymmetry": 0.07, "isotope": "2H", "quadrupole_coupling_size_MHz": 0.179, "highest_NQR_line_MHz": 0.137}, "H3": {"Vzz_1e21_V_per_m2": 2.66, "asymmetry": 0.07, "isotope": "2H", "quadrupole_coupling_size_MHz": 0.184, "highest_NQR_line_MHz": 0.141}, "H4": {"Vzz_1e21_V_per_m2": 2.89, "asymmetry": 0.03, "isotope": "2H", "quadrupole_coupling_size_MHz": 0.199, "highest_NQR_line_MHz": 0.151}, "H5": {"Vzz_1e21_V_per_m2": 2.6, "asymmetry": 0.07, "isotope": "2H", "quadrupole_coupling_size_MHz": 0.179, "highest_NQR_line_MHz": 0.138}, "H6": {"Vzz_1e21_V_per_m2": 2.82, "asymmetry": 0.09, "isotope": "2H", "quadrupole_coupling_size_MHz": 0.195, "highest_NQR_line_MHz": 0.151}, "H7": {"Vzz_1e21_V_per_m2": 2.62, "asymmetry": 0.08, "isotope": "2H", "quadrupole_coupling_size_MHz": 0.181, "highest_NQR_line_MHz": 0.139}, "H8": {"Vzz_1e21_V_per_m2": 2.6, "asymmetry": 0.07, "isotope": "2H", "quadrupole_coupling_size_MHz": 0.18, "highest_NQR_line_MHz": 0.138}, "H9": {"Vzz_1e21_V_per_m2": 2.62, "asymmetry": 0.07, "isotope": "2H", "quadrupole_coupling_size_MHz": 0.181, "highest_NQR_line_MHz": 0.139}, "H10": {"Vzz_1e21_V_per_m2": 2.86, "asymmetry": 0.03, "isotope": "2H", "quadrupole_coupling_size_MHz": 0.198, "highest_NQR_line_MHz": 0.15}, "H11": {"Vzz_1e21_V_per_m2": 2.62, "asymmetry": 0.07, "isotope": "2H", "quadrupole_coupling_size_MHz": 0.181, "highest_NQR_line_MHz": 0.139}, "H12": {"Vzz_1e21_V_per_m2": 2.58, "asymmetry": 0.09, "isotope": "2H", "quadrupole_coupling_size_MHz": 0.178, "highest_NQR_line_MHz": 0.137}, "H13": {"Vzz_1e21_V_per_m2": 2.61, "asymmetry": 0.09, "isotope": "2H", "quadrupole_coupling_size_MHz": 0.18, "highest_NQR_line_MHz": 0.139}, "H14": {"Vzz_1e21_V_per_m2": 2.6, "asymmetry": 0.07, "isotope": "2H", "quadrupole_coupling_size_MHz": 0.179, "highest_NQR_line_MHz": 0.138}, "H15": {"Vzz_1e21_V_per_m2": 2.62, "asymmetry": 0.08, "isotope": "2H", "quadrupole_coupling_size_MHz": 0.181, "highest_NQR_line_MHz": 0.14}, "H16": {"Vzz_1e21_V_per_m2": 2.63, "asymmetry": 0.06, "isotope": "2H", "quadrupole_coupling_size_MHz": 0.182, "highest_NQR_line_MHz": 0.139}}}, "structure": {"cell": {"a": 7.216, "b": 10.307, "c": 10.088, "alpha": 82.68, "beta": 71.61, "gamma": 85.05}, "sites": [["K", "1a", 0, 0, 0], ["C", "2i", 0.0394, 0.2919, 0.6156], ["C", "2i", 0.052, 0.1875, 0.5319], ["C", "2i", 0.1436, 0.722, 0.8007], ["C", "2i", 0.1476, 0.4021, 0.5646], ["C", "2i", 0.1648, 0.3141, 0.0311], ["C", "2i", 0.1796, 0.2053, 0.3915], ["C", "2i", 0.2612, 0.8274, 0.7008], ["C", "2i", 0.2767, 0.41, 0.4299], ["C", "2i", 0.2921, 0.312, 0.3424], ["C", "2i", 0.3527, 0.2433, 0.9579], ["C", "2i", 0.4227, 0.0187, 0.691], ["C", "2i", 0.4827, 0.1041, 0.7785], ["O", "2i", 0.0361, 0.2198, 0.1201], ["O", "2i", 0.0473, 0.9159, 0.4215], ["O", "2i", 0.1266, 0.8197, 0.1732], ["O", "2i", 0.1483, 0.6078, 0.1922], ["O", "2i", 0.311, 0.1606, 0.8695], ["O", "2i", 0.3279, 0.9091, 0.7782], ["O", "2i", 0.3628, 0.6147, 0.4489], ["O", "2i", 0.4595, 0.4883, 0.7265], ["N", "2i", 0.0869, 0.7127, 0.2408], ["N", "2i", 0.4006, 0.5188, 0.3809], ["H", "1b", 0, 0, 0.5], ["H", "2i", 0.0994, 0.3666, 0.9536], ["H", "2i", 0.1161, 0.6487, 0.74], ["H", "2i", 0.1365, 0.4779, 0.6317], ["H", "2i", 0.1919, 0.3865, 0.093], ["H", "2i", 0.1861, 0.1311, 0.323], ["H", "2i", 0.1699, 0.8862, 0.6445], ["H", "2i", 0.2233, 0.6727, 0.8709], ["H", "2i", 0.3228, 0.0751, 0.64], ["H", "2i", 0.3931, 0.3217, 0.2369], ["H", "2i", 0.3852, 0.7831, 0.6228], ["H", "2i", 0.4142, 0.1844, 0.0345], ["H", "2i", 0.4593, 0.3145, 0.8956], ["H", "2i", 0.4269, 0.819, 0.2907], ["H", "2i", 0.4301, 0.9533, 0.1607], ["H", "2i", 0.4476, 0.0137, 0.3914]], "relaxed_in": "r²SCAN+rVV10", "starting_structure": "a measured one from the Crystallography Open Database"}, "ground_state": {"method": "r²SCAN+rVV10", "program": "dft", "energy_above_hull_meV_per_atom": 407, "magnetic_order": "none"}, "notes_on_the_results": {"notes": ["By Löwdin's projections, N1's p orbital along the axis of Vzz holds 1.13 electrons, and the two across it 1.06 each on average; N2's p orbital along the axis of Vzz holds 1.13 electrons, and the two across it 1.07 each on average. These counts move charge from anions to cations, so they compare only between sites with like neighbours, and to about 0.03 electron. In our tests an imbalance of under 0.2 electron followed the gradient poorly.", "Where the asymmetry is near 1, Vzz's sign and axis say little.", "The remaining notes are on the crystal's structure and ground state.", "Its volume ends 8% smaller than in the measured structure from which it began. The calculation leaves out thermal and zero-point expansion."]}, "run_times": {"this_property": ["r²SCAN+rVV10 single point with electric field gradients (76 atoms, 60 k-points): 39 s on 16 vCPUs (AMD EPYC).", "r²SCAN+rVV10 single point (76 atoms, 60 k-points): 53 s on 16 vCPUs (AMD EPYC).", "Together these used 25 vCPU-minutes."]}}